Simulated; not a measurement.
{"formula": "CaTiSiO5", "space_group": "C2/c", "property": "the elastic constants, and the bulk, shear and Young's moduli", "method": {"name": "small strains, starting from the crystal as relaxed in vdW-DF3-opt2", "program": "VASP 6.6.1", "run_in": "vdW-DF3-opt2", "as_run": ["VASP strained the relaxed crystal, in vdW-DF3-opt2."], "by_quantity": ["bulk modulus: vdW-DF3-opt2, Hill's mean"], "in_general": "The cell is strained slightly along each independent direction, its atoms are relaxed, and the elastic constants are read from the stresses, in the ground state's own method and magnetic order. The moduli are Hill's means for a dense polycrystal at 0 K. They say how a perfect crystal gives at first, and nothing of when it yields or breaks. Our DFT code, VASP or ABINIT gives the forces and stresses, and our own scripts fit the constants to them. Outside our DFT code they also relax the atoms, and they correct VASP's stress for its cutoff."}, "notes": ["VASP strained the relaxed crystal, in vdW-DF3-opt2."], "structure": {"cell": {"a": 6.564, "b": 8.716, "c": 7.037, "beta": 113.72}, "sites": [["Ca", "4e", 0, 0.3298, 0.25], ["Ti", "4a", 0, 0, 0], ["Si", "4e", 0, 0.681, 0.25], ["O", "4e", 0, 0.071, 0.25], ["O", "8f", 0.1035, 0.2123, 0.6169], ["O", "8f", 0.1849, 0.4358, 0.9131]], "relaxed_in": "vdW-DF3-opt2", "starting_structure": "a calculated one from the Materials Project"}, "values": {"bulk_modulus_in_GPa": 130, "shear_modulus_in_GPa": 68, "Young's_modulus_in_GPa": 175}, "notes_on_the_results": {"notes": ["Elastic constants in GPa (atoms relaxed under strains of about 1%, x along a and y in the plane of a and b): C₁₁ = 202, C₁₂ = 77.3, C₁₃ = 62.1, C₂₂ = 313, C₂₃ = 86.6, C₃₃ = 243, C₄₄ = 49.1, C₅₅ = 101, C₆₆ = 63.3, C₁₅ = 46.6, C₂₅ = 7.9, C₃₅ = −16.7, C₄₆ = 27.9.", "A polycrystal, by Hill's mean: bulk modulus 130 GPa, shear modulus 68.4 GPa, Young's modulus 175 GPa, Poisson's ratio 0.28."]}, "run_times": {"this_calculation": ["The learned potential PET-OMat, finite-difference Hessian to precondition DFT's relaxation, 9 runs (16 atoms): 9 to 13 s each on 4 vCPUs (AMD EPYC), summing to 1.8 min.", "VASP, vdW-DF3-opt2 relaxation in a fixed cell for the elastic constants, 9 runs (16 atoms, 96 k-points): from 88 s (2 steps) to 5.9 min (3 steps) on 32 vCPUs, summing to 34 min.", "Together these used 18 vCPU-hours."]}}